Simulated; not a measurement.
{"formula": "V0.75Mo0.25", "space_group": "Im-3m", "property": "random alloy", "of": {"alloy": "V1-xMox", "x": 0.25}, "method": {"name": "r²SCAN on a special quasirandom cell of 60 atoms, at 0 K and without the entropy of mixing", "program": "The DFT code, and icet 4.0 for the arrangement", "known_error": "In our tests on six alloys of two metals, the mixing energy missed the measured or fitted one by 17 meV per atom on average, and by 48 in Cu–Au."}, "notes": ["Neither end member was found to have moments, and the cell was calculated without spin.", "The distances are means over each shared site's 8 nearest atoms.", "The formation energy is relative to bcc Mo and bcc V."], "values": {"mixing_energy_meV_per_atom": -69.5, "interaction_parameter_eV_per_shared_site": -0.371, "formation_energy_eV_per_atom": -0.07, "density_g_per_cm3": 7.48, "volume_Å3_per_atom": 13.81, "volume_above_vegards_law_percent": -0.2, "mean_nearest_neighbour_distances_Å": {"V–V": 2.61, "V–Mo": 2.62, "Mo–Mo": 2.65}}, "structure": {"cell": {"a": 3.023}, "sites": [[{"V": 0.75, "Mo": 0.25}, "2a", 0, 0, 0]], "relaxed_in": "r²SCAN", "starting_structure": "one between the relaxed V and Mo, both begun in the structure of V, which is a measured one from the Crystallography Open Database"}, "ground_state": {"method": "r²SCAN", "program": "dft", "energy_above_hull_meV_per_atom": 15}, "notes_on_the_results": {"notes": ["Among measured and predicted phases the hull is of V3Mo2 (R-3m) and V14Mo (P-1), and lies 85 meV per atom below the end members in this structure, from which the mixing energy is taken.", "The mixing energy takes the end members on their usual meshes, and would be −69.5 meV per atom with them on the cell's own k-points. In our tests on small cells of metals, the k-points left errors of up to 4 meV per atom in the mixing energy.", "The structure is the supercell's average, in V's symmetry, and the atoms lie up to 0.09 Å from its sites. A learned potential took the relaxation's first steps, and DFT finished it.", "Another structure of this formula, one from OQMD in space group Cmcm, lies 7 meV per atom below the crystal. That structure has a formation energy of −0.077 eV per atom and 13.9 Å³ per atom, and is listed with 8 atoms in its primitive cell. On its own mesh of k-points, that structure's gap is zero in r²SCAN (a full calculation may find another magnetic order, and a gap that differs by about 1 eV)."]}, "run_times": {"this_property": ["r²SCAN single point, 11 runs: from 1 s (1 atom, 9×9×9 k-mesh, spin-polarised) to 11 s (1 atom, 7,500 k-points) on 4 vCPUs (AMD EPYC), summing to 57 s.", "r²SCAN single point (60 atoms, 5×5×5 k-mesh): 8.0 min on 16 vCPUs (AMD EPYC).", "r²SCAN relaxation, 8 runs (1 atom): from 2 s (14×14×14 k-mesh, 4 steps) to 57 s (26×26×26 k-mesh, spin-polarised, 4 steps) on 4 vCPUs, summing to 1.9 min.", "r²SCAN relaxation (60 atoms, 60 k-points, 5 steps): 30 min on 16 vCPUs (Intel Xeon).", "r²SCAN single point with band energies, 2 runs (1 atom): 2 s (15×15×15 k-mesh, bands at 467 k-points) and 2 s (14×14×14 k-mesh, bands at 413 k-points) on 4 vCPUs.", "The learned potential PET-MAD, first guess at the structure, which DFT may not use (1 atom): 12 s on 4 vCPUs (AMD EPYC).", "The learned potential PET-MAD, relaxations of the shaken end members, with the choice of their supercell (60 atoms): 44 s on 4 vCPUs (AMD EPYC).", "icet and the learned potential PET-MAD, search for a special quasirandom structure, and its relaxation to start DFT from (60 atoms): 32 s on 4 vCPUs (AMD EPYC).", "Together these used 10 vCPU-hours.", "Its runs, timed or not, include those on its pure end members."]}}